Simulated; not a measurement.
{"title": "A matched pair for the selective deposition of Mo: MoCl₅, with hexyne as the inhibitor, on Co(0001) and on SiO₂", "precursor": "MoCl₅ [molybdenum pentachloride]", "inhibitor": "hexyne [3-hexyne]", "co-reactant": "H₂ [hydrogen]", "series": ["Selective deposition: MoCl₅ [molybdenum pentachloride], after hexyne [3-hexyne], on two surfaces. The first is each member in turn, and the second is amorphous SiO₂ with 4.1 OH per nm²", "Selective deposition: MoCl₅ [molybdenum pentachloride], after each inhibitor, on two surfaces. The first is bare Co(0001), and the second is amorphous SiO₂ with 4.1 OH per nm²"], "method": "Plane-wave PAW DFT, on periodic slabs. Learned potentials quenched any glass and proposed the poses and paths, and r²SCAN+rVV10 refined the lowest, so it gives the structures, bond lengths and charges. The other functionals' energies are single points on those structures, with hybrids only where the slab has a gap. A lower pose or path may exist, and only a few sorts of first reaction were searched. On a layer those were up to three sorts at what is left of the surface, and one attack on the inhibitor.", "known_errors": "Such calculations failed our test of whether they predict a measured selectivity. A kinetic rule, which we fixed beforehand, turned their energies into a call of growth on one surface, on the other, or with no selectivity. It was right for 22 of 50 published cases (44%), where always saying “no selectivity” is right for 25. Of the 25 selective cases it got 6 and had 3 backwards, and it called 9 of the other 25 selective. Where all the functionals agreed it was right for 19 of 38. On 24 further cases it got 11, as does that same guess. This tests the slabs, the energies and that rule together, and says nothing of any one energy's accuracy. The simpler comparisons of rates that are given here weren't tested themselves, and neither they nor the methods' agreement should be read as a forecast of whether or where a film grows. Each surface is one small, ideal patch, which is taken to stay as it is. A rate is that of the most reactive site that was found, however scarce, so a face with few such sites can seem as reactive as one with many. Steps, grain boundaries, dirt, later reactions, the precursor's decomposition in the gas and the growth of nuclei are left out, so a ratio of first steps' rates isn't a film's selectivity. This method's transition states missed our check against measurements: r²SCAN+rVV10 put 18 of 19, mostly of small molecules on silicon and metals, lower against the gas than experiments do, and was off by 0.38 eV on average (76% of their mean size, or 3.7 decades in a rate at 250 °C), and rev-vdW-DF2 by 0.30 eV (59%). A second check judged r²SCAN+rVV10's mean errors by pass marks that we fixed beforehand. Its measurements are mostly of small molecules, and its desorptions mostly of weakly bound ones, near 200 K. The 55 free-energy barriers to desorption from metals were 22% off, mostly too high, which passes, but is no better than guessing one value for all (rev-vdW-DF2 was 30% off, mostly too low, and misses). Without Au and Ag r²SCAN+rVV10's error is 32%, which would miss. The 31 on bare oxides and graphite were 18% off, which passes (rev-vdW-DF2 was 29% off, and misses). The 20 prefactors of desorption were 1.5 decades off, mostly too high, which only just passes, but is no better than guessing one value for all. The 16 free-energy barriers to a first reaction on metals were 26% off, mostly too low, which misses (rev-vdW-DF2 was 26% off, mostly too low, and misses). The 14 free-energy barriers to a layer's decomposition on metals were 51% off, mostly too high, which misses, and is no better than guessing one value for all (rev-vdW-DF2 was 50% off, and misses). The worst was four times too high, in a perfect layer that left its fragments no free site, and 3 more layers gave no value. The 10 chances that a precursor reacts at a collision were 4.2 decades off, too high in 8, which misses, and is no better than guessing one value for all (rev-vdW-DF2 was 4.0 decades off, too high in 8, and misses). About half of those references are our estimates from the dose that saturates a face, whereas the calculation is for its best site. The 12 chances that H₂ or CH₄ reacts at a collision with a metal were 1.6 decades off, too high in 12, which passes (rev-vdW-DF2 was 1.0 decades off, too high in 10, and passes). The 43 full layers' densities were 27% off, which misses. On metals the outcome was right for 42 of 43 molecules that react on heating, and 18 of 27 that leave whole, which misses. Another 5 of its slowest cases hadn't ended. No rate was checked for a precursor of Mo, Ru or Hf, on a native oxide, or for any precursor on a layer. The SiO₂ slab isn't in its lowest form. The values here count from the slab as it was prepared, unless they say otherwise.", "definitions": "Energies are electronic ones, in eV, with no zero-point term. A binding energy, a top and a reaction energy count from the surface and the molecule apart, and are negative where they lie lower. A reaction's top is its highest saddle, or what stands in for one, and its products may lie higher still. Its barrier is that top above the whole molecule's bound state, as it's given. No barrier was searched between that state and the gas or a path's start, so the desorption barrier is taken as the binding's size. A reaction's values are those of the site where its path was followed, and its product may lie lower at another. A table of the fastest reaction's rates takes each method's own fastest at each temperature. But on a layer each reaction's way in from the gas was followed too, and gives the top where it's the harder step. A layer's loss counts from the intact layer, with any co-reactant apart. It's that of one of the better-held molecules, so a weaker one may go sooner, and the last ones later. A method that has no value for it is given r²SCAN+rVV10's in the fates. Those and the uptakes are a freshly dosed layer's, before any co-reactant. A star marks what is bound to the surface, and ·H a molecule or ligand that has taken up a hydrogen.", "rates": {"about": "Rates are by transition-state theory, from each named method's energies on r²SCAN+rVV10's structures, with a value for each temperature. The spread is the range of the methods' logarithms. rev-vdW-DF2 and optB88-vdW are close kin, so their agreement shows little. Gases are ideal, with their translation, rigid rotation, symmetry number and spin. Calculated vibrations are r²SCAN+rVV10's harmonic ones, of the whole molecule and of the surface's light atoms that it engages. A small imaginary one counts as real, and any under 50 cm⁻¹ is raised to that. Vibrations from the clean face are r²SCAN+rVV10's harmonic ones for the same sort of state without the inhibitor, so they leave out any entropy that crowding takes. Estimated vibrations come from a rule of ours, which turns a gas's rigid motions into soft vibrations and is fitted to calculated ones, so their prefactors are only typical ones. On 919 calculated states, most of them outside that fit, it misses the free energy's thermal part by 12% on average (about 13-fold in a rate at 280 °C), and by far more with bulky ligands, so it's shifted to match a like calculated state where there is one. Every site is taken to cover 0.2 nm², to match the calculated one, to ignore its neighbours and to trap each molecule that strikes it while it's empty. Desorption follows from that by detailed balance. “At once” marks a constant over kT/h, about 10¹³ s⁻¹, where this theory fails and no spread is given. A reaction's rate is how fast an unreacted site is converted for good, if that were its only reaction. A product can fall back until its by-product leaves, or until a further step uses it up, which is assumed to take a second. Only the time that a site spends unreacted is counted, so a rate can exceed that step's. A reaction with no barrier, whose product lies below the bound molecule, is taken straight from the gas, with no wait as that molecule, so its rate is an upper limit. A layer's group that leaves as a molecule counts as lost only once it's in the gas. An H atom that splits off an arriving molecule on a metal is assumed not to return. The rate includes the wait for a molecule, so it can't exceed the collisions, and methods that all reach that limit may still differ on the barrier. Tunnelling, other conformers and a weakly bound molecule's free gliding are left out, so the spread isn't the whole error. These are single steps on an ideal face, and not rates of growth.", "celsius": [250, 400, 550], "pressures_Pa": {"precursor": 10, "inhibitor": 100, "co-reactant": 100}}, "surfaces": {"Co(0001)": {"is": "bare Co(0001)", "work_function_eV": {"r²SCAN+rVV10": 5.11}}, "SiO₂": {"is": "amorphous SiO₂ with 4.1 OH per nm²", "note": "This is one patch of 1.5 nm² of one glass, whose sites differ from each other and from other patches'. It has strained small rings, and hollows about 5 Å deep.", "slab's_band_edges_from_the_vacuum_eV": {"r²SCAN+rVV10": {"highest_filled": -8.15, "lowest_empty": -1.93}, "HSE06-D3(BJ)": {"highest_filled": -9.09, "lowest_empty": -1.75}}}}, "precursor_on_the_clean_surfaces": {"Co(0001)": {"cell": "0.84 nm², 64 atoms before the gas, 3×3 k-points and 510 eV", "doubts": ["Some of these results are doubtful; see the notes after them."], "whole_molecule": {"shortest_distances_Å": {"its Mo to the face's Co": 2.64, "its Cl to the face's Co": 2.32}, "its_most_stretched_bond": "Mo–Cl, by 22%", "bader_charge_of_the_bound_molecule_e": -1.38, "binding_energy_eV": {"r²SCAN+rVV10": -4.72, "rev-vdW-DF2": -3.93, "optB88-vdW": -3.9, "spread": "0.82 eV (17%)"}, "vibrations": "calculated", "desorption": {"log10_prefactor_per_second_at_400_C": 17.1, "log10_rate_constant_per_second": {"r²SCAN+rVV10": [-27.1, -17.2, -11.0], "rev-vdW-DF2": [-19.4, -11.3, -6.1], "optB88-vdW": [-19.2, -11.0, -5.9], "spread": [7.9, 6.2, 5.1]}}}, "fastest_reaction_by_r²SCAN+rVV10_at_400_C": {"equation": "MoCl₅ → MoCl₄* + Cl*", "doubts": ["Some of these results are doubtful; see the notes after them."], "sort": "scission of its Mo–Cl bond", "bader_charge_of_the_gas's_atoms_at_its_end_e": -1.61, "reaction_energy_eV": {"r²SCAN+rVV10": -5.56, "rev-vdW-DF2": -4.76, "optB88-vdW": -4.7, "spread": "0.86 eV (15%)"}, "vibrations": "calculated", "notes_on_the_results": {"doubts": ["No barrier was found on the path to its product, so its rate is an upper limit.", "Its reaction energy is that of a lower form of the product, to which no way was calculated."]}}, "notes_on_the_results": {"doubts": ["The bound molecule has a bond far longer than in the gas (Mo–Cl, by 22%), so it's only loosely called whole."]}}, "SiO₂": {"cell": "1.45 nm², 101 atoms before the gas, 1×1 k-points and 540 eV", "whole_molecule": {"shortest_distances_Å": {"its Mo to the face's O": 2.28, "its Cl to the face's H": 2.11}, "bader_charge_of_the_bound_molecule_e": -0.04, "binding_energy_eV": {"r²SCAN+rVV10": -1.08, "rev-vdW-DF2": -0.9, "optB88-vdW": -1.18, "HSE06-D3(BJ)": -1.15, "spread": "0.28 eV (26%)"}, "vibrations": "calculated", "desorption": {"log10_prefactor_per_second_at_400_C": 17.6, "log10_rate_constant_per_second": {"r²SCAN+rVV10": [8.3, 10.4, 11.7], "rev-vdW-DF2": [10.0, 11.7, 12.8], "optB88-vdW": [7.4, 9.7, 11.1], "HSE06-D3(BJ)": [7.6, 9.9, 11.3], "spread": [2.6, 2.0, 1.7]}}}, "fastest_reaction_by_r²SCAN+rVV10_at_400_C": {"equation": "O–H* + MoCl₅ → O–MoCl₄* + HCl", "doubts": ["Some of these results are doubtful; see the notes after them."], "sort": "exchange of its Cl with the face's O–H", "lengths_at_its_top_Å": {"O–H, parting": 1.83, "H–Cl, forming": 1.31, "Mo–O, forming": 1.96}, "reaction_energy_with_the_by_product_in_the_gas_eV": {"r²SCAN+rVV10": -0.2, "rev-vdW-DF2": -0.15, "optB88-vdW": -0.4, "HSE06-D3(BJ)": -0.35, "spread": "0.25 eV (125%)"}, "the_same_with_the_product_settled_to_a_lower_form_which_the_rates_do_not_use_eV": {"r²SCAN+rVV10": -0.67, "rev-vdW-DF2": -0.5, "optB88-vdW": -0.65, "HSE06-D3(BJ)": -0.72, "spread": "0.22 eV (33%)"}, "desorption_barrier_of_the_by_product_eV": {"r²SCAN+rVV10": 0.34, "rev-vdW-DF2": 0.31, "optB88-vdW": 0.4, "HSE06-D3(BJ)": 0.37, "spread": "0.09 eV (26%)"}, "vibrations": "calculated", "log10_prefactor_per_second_at_400_C": 13.3, "notes_on_the_results": {"doubts": ["Another proposed path, which might be lower, came to nothing in DFT."]}}, "other_reactions": [{"equation": "MoCl₅ → MoCl₄* + Cl*", "no_result": "DFT followed it, but its top, its product or its rate was unsound, so its values are left out. As calculated it wasn't clearly faster than those that are given, though it might be."}]}}, "inhibitor_on_the_clean_surfaces": {"Co(0001)": {"cell": "0.84 nm², 64 atoms before the gas, 3×3 k-points and 510 eV", "whole_molecule": {"shortest_distances_Å": {"its C to the face's Co": 2.03}, "its_most_stretched_bond": "C–C, by 15%", "bader_charge_of_the_bound_molecule_e": -0.76, "binding_energy_eV": {"r²SCAN+rVV10": -3.16, "rev-vdW-DF2": -2.91, "optB88-vdW": -2.82, "spread": "0.34 eV (11%)"}, "vibrations": "calculated", "desorption": {"log10_prefactor_per_second_at_400_C": 18.5, "log10_rate_constant_per_second": {"r²SCAN+rVV10": [-11.2, -4.6, -0.4], "rev-vdW-DF2": [-8.9, -2.7, 1.1], "optB88-vdW": [-8.0, -2.0, 1.7], "spread": [3.2, 2.6, 2.1]}}}, "fastest_reaction_by_r²SCAN+rVV10_at_400_C": {"equation": "hexyne → C₆H₉* + H*, by C–H scission", "doubts": ["Some of these results are doubtful; see the notes after them."], "sort": "scission of one of its C–H bonds", "lengths_at_its_top_Å": {"C–H, parting": 1.59}, "bader_charge_of_the_gas's_atoms_at_its_end_e": -1.15, "reaction_energy_eV": {"r²SCAN+rVV10": -2.97, "rev-vdW-DF2": -2.77, "optB88-vdW": -2.61, "spread": "0.36 eV (12%)"}, "vibrations": "calculated", "log10_prefactor_per_second_at_400_C": 13.5, "notes_on_the_results": {"doubts": ["By r²SCAN+rVV10 at 400 °C its H could return within a second, so its rate holds only if that H is carried off.", "Its reaction energy is that of a lower form of the product, to which no way was calculated."]}}}}, "inhibitor_layers": {"Co(0001)": {"form": "a layer of C₆H₉ from hexyne, held by C–Co bonds (hexyne → C₆H₉* + ½ H₂)", "molecules_in_the_cell": 5, "molecules_per_nm2": 3.4, "height_Å": 5.0, "bonds_to_the_face": {"C–Co": {"for_each_molecule": 7.0, "mean_Å": 2.06}}, "share_of_the_face_hidden_from_above": 0.96, "widest_opening_from_above_Å": 1.3, "widest_opening_with_one_missing_Å": 3.6, "energy_of_adding_the_first_eV": {"r²SCAN+rVV10": -2.38, "rev-vdW-DF2": -2.32, "optB88-vdW": -2.21, "spread": "0.17 eV (7%)"}}, "SiO₂": {"form": "a layer of C₆H₁₁ from hexyne, held by C–O bonds, in place of some of the face's H (hexyne + H* → C₆H₁₁*)", "doubts": ["Some of these results are doubtful; see the notes after them."], "molecules_in_the_cell": 5, "molecules_per_nm2": 3.4, "height_Å": 4.4, "bonds_to_the_face": {"C–O": {"for_each_molecule": 1.0, "mean_Å": 1.39}}, "share_of_the_face_hidden_from_above": 0.94, "widest_opening_from_above_Å": 1.2, "widest_opening_with_one_missing_Å": 4.1, "face's_protons_left_in_the_cell": {"O–H": 1}, "energy_of_adding_the_first_eV": {"r²SCAN+rVV10": -1.68, "rev-vdW-DF2": -1.61, "optB88-vdW": -1.79, "HSE06-D3(BJ)": -1.78, "ωB97M-V": -1.64, "spread": "0.18 eV (11%)"}, "notes_on_the_results": {"doubts": ["By r²SCAN+rVV10 this form wouldn't be taken up in 100 s at 100 Pa and then stay for a second, between 100 and 300 °C, so the layer may not form.", "The layer with a hole lies 0.3 eV above the best packing of as many molecules, and one of its face's atoms is 1.6 Å from its place on the clean face. So the hole may be more reactive than a site that was never filled."]}}}, "precursor_on_a_full_layer": {"Co(0001)": {"doubts": ["Some of these results are doubtful; see the notes after them."], "not_searched": ["No attack on the inhibitor was searched, since none of the usual sorts suits it and this precursor."], "whole_molecule": {"shortest_distances_Å": {"its Cl to an inhibitor's H": 2.62}, "height_of_its_Mo_above_the_undisturbed_layer's_highest_heavy_atom_Å": 2.1, "bader_charge_of_the_bound_molecule_e": -0.8, "binding_energy_eV": {"r²SCAN+rVV10": -1.82, "rev-vdW-DF2": -1.36, "optB88-vdW": -1.62, "spread": "0.46 eV (25%)"}, "vibrations": "estimated", "desorption": {"log10_prefactor_per_second_at_400_C": 16.8, "log10_rate_constant_per_second": {"r²SCAN+rVV10": [0.7, 4.3, 6.6], "rev-vdW-DF2": [5.1, 7.7, 9.4], "optB88-vdW": [2.6, 5.8, 7.8], "spread": [4.4, 3.4, 2.8]}}}, "note_on_the_rates": "They take the molecule to wait as the bound ion, whose coverage isn't known. An empty site's rate, which is an upper limit, has a log10 of -0.1 at 400 °C in r²SCAN+rVV10.", "notes_on_the_results": {"doubts": ["The bound precursor is partly or wholly an ion, with no bond to the face or the layer. Such ions repel, so this binding holds only for about one to a cell, and doesn't show that they would fill the sites. No hybrid checked that transfer of charge, which semilocal functionals tend to overstate."]}}, "SiO₂": "It wasn't calculated, since this layer isn't shown to stay at any of these temperatures, by any of the methods."}, "precursor_on_a_layer_with_one_molecule_missing": {"Co(0001)": {"not_searched": ["No further reaction was searched, since in the learned potential the precursor reacts freely with the face itself."], "whole_molecule": {"shortest_distances_Å": {"its Cl to the face's Co": 2.3, "its Mo to the face's Co": 2.61}, "height_of_its_Mo_above_the_undisturbed_layer's_highest_heavy_atom_Å": -1.9, "bader_charge_of_the_bound_molecule_e": -1.56, "binding_energy_eV": {"r²SCAN+rVV10": -3.25, "rev-vdW-DF2": -2.36, "optB88-vdW": -2.42, "spread": "0.89 eV (27%)"}, "vibrations": "estimated", "desorption": {"log10_prefactor_per_second_at_400_C": 17.9, "log10_rate_constant_per_second": {"r²SCAN+rVV10": [-12.1, -5.3, -1.1], "rev-vdW-DF2": [-3.5, 1.3, 4.3], "optB88-vdW": [-4.1, 0.8, 3.9], "spread": [8.6, 6.6, 5.4]}}}, "fastest_reaction_by_r²SCAN+rVV10_at_400_C": {"equation": "MoCl₅ → MoCl₄* + Cl*", "doubts": ["Some of these results are doubtful; see the notes after them."], "sort": "scission of its Mo–Cl bond", "reaction_energy_eV": {"r²SCAN+rVV10": -2.94, "rev-vdW-DF2": -2.36, "optB88-vdW": -2.41, "spread": "0.58 eV (20%)"}, "vibrations": "from the clean face and estimated", "notes_on_the_results": {"doubts": ["Its energy rises all the way to its products, with no transition state. By r²SCAN+rVV10 at 400 °C its product mostly falls back, so its rate rests on the assumed further step, and would be higher if that is quicker, as when its parts move apart on the metal or one of them desorbs."]}}}, "SiO₂": "It wasn't calculated, since this layer isn't shown to stay at any of these temperatures, by any of the methods."}, "comparison": {"about": "These are calculated steps on ideal slabs, and no forecast of whether or where a film grows, even where the methods agree. A rule that we built on such steps called 22 of 50 published cases of selective deposition rightly (44%), where always saying “no selectivity” gets 25. What follows comes from the same states as the rates above. The precursor's uptake is how often an empty site gains it for at least a second. Where the bound molecule stays that long, every collision is assumed to count, less any that a calculated saddle before that state turns back. Otherwise it's the collisions times the chance of its likeliest reaction that leaves its central atom there. It has a range where a product can fall back or carry that atom off, or where the whole molecule, if it ignored its neighbours, would fill most sites but leaves within a second, as the further step that uses that state up takes a second or no time. Where r²SCAN+rVV10 has a by-product leave within that second, its calculated exit is the further step, and gives no range. By our own criterion the inhibitor stays where a lone molecule takes the layer's form within 100 s at 100 Pa, and then can't return to the gas within a second. A form that loses an H to a metal, or an acidic one to a bare metallic nitride's N or a metal's adsorbed O (whose hop to the metal is assumed), stays instead unless it's over 0.2 eV uphill in free energy, with that H adsorbed or gone as H₂ at 0.1 Pa, and always where we lack the H's energy. The layer is then taken to be complete, unless heat removes one of its molecules, or takes one over the top of a scission on a metal (other than a β hydrogen's), within a second, which may only thin it, and the precursor then has no rate. Nor has it where a form that wouldn't last crosses such a top, or loses one of two fragments other than H, sooner than it returns to the gas. Otherwise, where no form stays the surface is taken to be clean, though a few molecules may still break there, and where only another form does, whose layer wasn't calculated, the precursor has no rate. A layer is full by our own cut-off on what a further molecule gains, and a missing molecule's site is as it was before the inhibitor came. Further bonds, cross-links and reactions of a molecule's leftover ligands are left out, and only a few sorts of loss were searched. A form that has given off a by-product is assumed not to return, though on a hydroxylated oxide it might, by taking a neighbouring OH's proton.", "the_inhibitor's_fate": {"Co(0001)": {"note": "These leave out its decomposition, which has no calculated rate.", "r²SCAN+rVV10": ["stays unless it decomposes", "stays unless it decomposes", "stays but may not fill its layer"], "rev-vdW-DF2": ["stays unless it decomposes", "stays but may not fill its layer", "stays but may not fill its layer"], "optB88-vdW": ["stays unless it decomposes", "stays but may not fill its layer", "stays but may not fill its layer"]}, "SiO₂": {"r²SCAN+rVV10": ["reacts too slowly to stay", "reacts too slowly to stay", "doesn't stay"], "rev-vdW-DF2": ["reacts too slowly to stay", "reacts too slowly to stay", "doesn't stay"], "optB88-vdW": ["reacts too slowly to stay", "reacts too slowly to stay", "doesn't stay"], "HSE06-D3(BJ)": ["reacts too slowly to stay", "reacts too slowly to stay", "reacts too slowly to stay"], "ωB97M-V": ["reacts too slowly to stay", "reacts too slowly to stay", "reacts too slowly to stay"]}}, "log10_of_the_precursor's_uptake_on_Co(0001)_over_that_on_SiO₂": {"without the inhibitor": {"r²SCAN+rVV10": [1.0, 1.8, 2.2], "rev-vdW-DF2": [2.0, 2.5, 2.8], "optB88-vdW": [0.0, 0.4, 1.0], "spread": [2.0, 2.1, 1.8]}}, "at_400_C": {"the inhibitor": "By r²SCAN+rVV10, on Co(0001) the inhibitor stays unless it decomposes, and on SiO₂ it reacts too slowly to stay. On Co(0001) no rate is given for the layer's loss by heat or H₂. On SiO₂ the inhibitor would react in about 10^4.9 s, so a longer dose or a slightly lower barrier would leave some of it.", "without the inhibitor": "By r²SCAN+rVV10, on Co(0001) the precursor binds by 4.7 eV and stays, and is assumed to be taken up at every collision, which is an upper limit, as any barrier on its way in is left out. On Co(0001) its bound state already has a bond far longer than in the gas, and so is partly reacted. On SiO₂ the precursor is taken up by reacting (O–H* + MoCl₅ → O–MoCl₄* + HCl), at about 10^2 s⁻¹. On SiO₂ that reaction may have an easier way than the one that is given, so the rate may be too low. Its calculated uptake is at least tenfold faster on Co(0001) by r²SCAN+rVV10 and rev-vdW-DF2, but within tenfold on the two by optB88-vdW. It's over 1 s⁻¹ on both by all 3 methods."}}, "run_times": {"about": "Measured hours of all the calculations that this pair draws on, most of which other records share. A card is a GPU.", "programs": ["dft", "dft", "PET-MAD-S 1.6.0", "PET-OMat-S 1.0.0", "simple-dftd3 1.7"], "r²SCAN+rVV10": {"core_hours": 2434.59}, "rev-vdW-DF2": {"core_hours": 152.96}, "optB88-vdW": {"core_hours": 161.58}, "HSE06-D3(BJ)": {"core_hours": 1.56, "card_hours": 0.15}, "ωB97M-V": {"core_hours": 0.7, "card_hours": 0.16}, "searches, and other runs": {"core_hours": 416.49, "card_hours": 0.2}}}